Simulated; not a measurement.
{"formula": "CaCo2O4", "space_group": "Pnma", "property": "band gap under pressure", "method": {"name": "r²SCAN+U (U = 2.3 eV on Co), from cells of slightly less and more volume with the shape and atoms relaxed, at 0 K", "program": "dft", "known_error": "In our tests of r²SCAN on nine mostly stiff crystals without moments, the gap's dE/d ln V was on average 1.0 eV from the measured one and its dE/dP 7 meV per GPa, though a soft crystal's error per GPa can be many times that."}, "notes": ["The remaining notes are on the crystal's structure and ground state.", "A real form can lie above another if it is made at high pressure or temperature. DFT can also misrank two forms, as r²SCAN puts rutile above anatase, and hcp Co above bcc.", "In a compound of low-spin Fe, Co or Ni without moments, the gap in r²SCAN+U can be too wide as well as too narrow."], "structure": {"cell": {"a": 8.787, "b": 2.898, "c": 10.268}, "sites": [["Ca", "4c", 0.2386, 0.25, 0.1638], ["Co", "4c", 0.0559, 0.25, 0.3884], ["Co", "4c", 0.0839, 0.25, 0.9024], ["O", "4c", 0.0809, 0.25, 0.5719], ["O", "4c", 0.3023, 0.25, 0.8454], ["O", "4c", 0.3861, 0.25, 0.5238], ["O", "4c", 0.4688, 0.25, 0.2878]], "relaxed_in": "r²SCAN+U (U = 2.3 eV on Co)", "starting_structure": "a calculated one from the Materials Project"}, "values": {"gap_slope_with_pressure_meV_per_GPa": 7.1, "gap_slope_with_log_volume_eV": -1.53, "least_direct_gap_slope_with_log_volume_eV": -1.53, "hydrostatic_bulk_modulus_GPa": 215}, "ground_state": {"method": "r²SCAN+U", "program": "dft", "energy_above_hull_meV_per_atom": 39, "band_gap_eV": 2.16, "magnetic_order": "none"}, "notes_on_the_results": {"notes": ["With 2% less and more volume (steps of 0.02 in ln V), and the shape and atoms relaxed, the pressure changes by +4.51 and −4.10 GPa, which is a bulk modulus of 215 GPa. Each 1% of volume changes a by 0.40%, b by 0.29% and c by 0.31%.", "The r²SCAN+U gap changes by +31 meV when squeezed and by −30 meV when stretched, so dE/d ln V is −1.53 eV and dE/dP is 7.1 meV per GPa.", "The gap stays direct, so the least direct gap has nearly the same slope.", "The remaining notes are on the crystal's structure and ground state.", "The crystal lies 39 meV per atom above another structure of this formula, one from the Materials Project in space group Pmmn."]}, "run_times": {"this_property": ["r²SCAN+U relaxation in a fixed cell, 6 runs (28 atoms, 162 k-points): from 19 s (2 steps) to 29 s (4 steps) on 16 vCPUs (AMD EPYC), summing to 2.4 min.", "r²SCAN+U single point with band energies, 3 runs (28 atoms, 162 k-points, bands at 45 k-points): 17 to 20 s each on 16 vCPUs (AMD EPYC), summing to 55 s.", "Together these used 53 vCPU-minutes."]}}